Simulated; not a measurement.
{"material": "amorphous Ti₅₄Zr₃₃Ta₁₃ oxide", "family": "amorphous high-κ oxides", "design": {"base": "Ti", "second": "Ta", "second_percent": 13, "third": "Zr", "third_percent": 33, "fourth": null, "fourth_percent": 0, "nitrogen": 0}, "nominal_atomic_percent": {"O": 67.37, "Ta": 4.24, "Ti": 17.62, "Zr": 10.77}, "method": "One cell of this glass, which learned potentials quenched from the melt and DFT then relaxed. One cell's values scatter about the glass's. Springs kept the hot anions from pairing. So fast a quench leaves more disorder than a real glass has, and the composition may really crystallise or unmix. VASP then calculated the cells in r²SCAN+rVV10 at one k-point, without spin. A cell counts as relaxed if no force is over 0.15 eV/Å. A learned potential proposes how the ions follow a strain or a field, and directions in which it slides are pinned. That can leave one cell's modulus a fifth too high. The moduli are Voigt's averages, an upper bound. Neighbours are counted within 1.32 times the cation's usual distance to its three nearest anions, and their means are over the cations. The mean bond length averages each kind of bond's median. The formation energy is from the elements' crystals and molecules, whose runs had their own cutoff and k-meshes, with no correction. The electrons' responses are plain r²SCAN's. The spectrum is of independent electrons on a finer mesh, with the empty bands raised by HSE06's shift. Tauc's line is fitted where α is 30,000 to 200,000 per cm, and no gap is given where it ends well below the cells' lowest transitions. The index is at 633 nm, from ε∞ in a finite field, with that spectrum's dispersion.", "check_against_measurements": {"summary": "Against measurements on dense films and bulk glasses of oxides and oxynitrides, this method's mean error, and its root-mean-square error in a change, were: density 1% low and 5% (45 cases); Young's modulus 18% low and 21% (29 cases); index 1% high and 3% (34 cases); dielectric constant κ 3% low and 37% (76 cases); Tauc gap 13% low and 23% (31 cases, and 1 with no value). Over amorphous materials of all sorts, they were 1% high and 2% for 50 bond lengths, and 1% high and 13% for 53 coordination numbers. No formation energy or thermal conductivity was compared.", "properties": {"density": {"bar": "met", "least_change_taken_as_resolved": "12%"}, "Young's modulus": {"bar": "missed, with an error in a change of 21% (23% among films), against a bar of 11% and 64% for predicting no change", "least_change_taken_as_resolved": "26%"}, "refractive index": {"bar": "missed, with an error in a change of 4.1% among films, against a bar of 3.5% and 19% for predicting no change", "least_change_taken_as_resolved": "7%"}, "dielectric constant κ": {"bar": "missed, with an error in a change of 37% (45% among films), against a bar of 15% and 90% for predicting no change", "least_change_taken_as_resolved": "57%"}, "Tauc gap": {"bar": "missed, with an error in a change of 23%, against a bar of 9% and 39% for predicting no change", "least_change_taken_as_resolved": "26%"}, "mean bond length": {"bar": "missed, with an error in a change of 2.7% among films, against a bar of 2% and 22% for predicting no change", "least_change_taken_as_resolved": "4%"}, "mean coordination number": {"bar": "missed, with an error in a change of 13% (15% among films), against a bar of 10% and 69% for predicting no change", "least_change_taken_as_resolved": "17%"}}}, "known_limit": "In the comparison with measurements, five of nine films with much La or Zr had a calculated κ of 1.6 to 1.8 times the measured one, though two of LaLuO₃ had a third too little. So a rise in κ that comes from adding either may not be real.", "atoms_in_the_cell": {"O": 68, "Ta": 4, "Ti": 18, "Zr": 11}, "density_g_per_cm3": 4.995, "youngs_modulus_gpa": 101.637, "mean_coordination": 5.848, "mean_bond_length_angstrom": 2.028, "formation_energy_ev_per_atom": -3.38, "static_dielectric_constant": 22.763, "refractive_index": 2.261, "tauc_gap_ev": 4.364, "bulk_modulus_gpa": 96.101, "shear_modulus_gpa": 38.39, "electronic_dielectric_constant": 4.874, "hse06_gap_between_levels_at_gamma_ev": 4.385, "failures": [], "structure_from_the_learned_potential": {"cubic_cell_side_angstrom": 10.701, "positions_angstrom": {"O": [[8.402, 7.806, 7.125], [7.913, 7.788, 2.378], [8.438, 4.248, 6.147], [5.908, 9.716, 10.496], [2.065, 8.821, 2.682], [3.622, 3.249, 1.184], [4.773, 8.565, 2.446], [4.426, 2.868, 6.306], [0.127, 0.628, 8.594], [4.855, 1.365, 8.91], [6.905, 4.953, 0.711], [3.492, 5.329, 5.994], [6.717, 7.154, 9.697], [1.718, 1.639, 7.017], [3.769, 0.577, 2.042], [4.391, 3.908, 3.469], [7.9, 0.912, 7.769], [10.65, 3.97, 4.716], [8.236, 0.842, 0.067], [3.297, 10.499, 6.468], [10.157, 9.836, 6.736], [1.535, 8.335, 6.672], [3.468, 6.118, 2.597], [9.835, 2.945, 7.765], [6.045, 5.934, 2.875], [6.859, 2.936, 3.094], [0.511, 4.589, 2.274], [9.214, 2.562, 2.168], [2.279, 2.395, 4.413], [1.513, 1.773, 1.991], [4.939, 4.332, 10.024], [7.054, 0.313, 2.485], [5.685, 5.325, 7.833], [3.059, 3.339, 8.678], [5.829, 7.243, 5.813], [2.907, 6.044, 8.564], [3.549, 7.998, 4.951], [9.67, 1.552, 4.843], [0.699, 4.12, 10.542], [4.183, 8.227, 8.438], [2.457, 1.533, 10.128], [10.414, 8.291, 4.706], [8.152, 9.97, 5.294], [7.156, 2.318, 5.572], [10.169, 6.129, 5.978], [1.631, 6.917, 0.28], [0.017, 7.46, 8.568], [4.546, 1.436, 4.19], [8.187, 5.587, 8.443], [5.987, 1.953, 0.431], [1.155, 4.343, 7.535], [1.961, 9.746, 8.813], [9.238, 8.81, 0.289], [9.735, 10.111, 2.862], [6.108, 4.793, 5.208], [1.206, 10.329, 4.984], [10.545, 6.97, 2.319], [0.512, 10.123, 0.578], [5.575, 9.901, 4.993], [8.721, 9.586, 8.903], [9.301, 6.138, 0.228], [6.28, 9.669, 7.703], [7.148, 3.201, 8.825], [3.273, 8.917, 0.111], [1.511, 6.483, 4.33], [8.724, 5.222, 3.443], [4.523, 6.761, 0.411], [10.457, 1.896, 10.546]], "Ta": [[1.343, 10.431, 7.205], [9.894, 10.421, 4.697], [9.834, 0.003, 10.126], [1.734, 8.395, 4.495]], "Ti": [[7.982, 9.789, 7.095], [0.208, 2.837, 1.364], [4.108, 2.586, 10.032], [0.009, 5.651, 3.8], [5.609, 3.036, 4.797], [9.53, 8.486, 2.036], [5.176, 8.168, 9.981], [3.282, 2.316, 2.879], [7.381, 1.81, 1.607], [10.37, 7.789, 6.692], [3.201, 1.654, 5.773], [7.665, 5.999, 2.147], [3.774, 4.809, 7.69], [3.393, 7.737, 1.697], [6.699, 4.928, 9.477], [10.437, 4.348, 6.522], [0.32, 5.753, 0.739], [8.052, 2.682, 7.354]], "Zr": [[4.815, 4.92, 1.417], [4.735, 8.957, 6.47], [5.32, 10.356, 3.155], [8.608, 3.169, 4.185], [2.376, 0.018, 0.664], [1.011, 2.702, 8.881], [4.524, 6.061, 4.504], [2.139, 7.741, 9.167], [8.737, 7.464, 9.396], [6.543, 0.589, 9.471], [7.188, 5.953, 6.603]]}}, "structure_relaxed_by_dft": {"cubic_cell_side_angstrom": 10.692, "positions_angstrom": {"O": [[8.409, 7.8, 7.119], [7.914, 7.77, 2.382], [8.435, 4.248, 6.144], [5.905, 9.725, 10.487], [2.074, 8.827, 2.665], [3.606, 3.244, 1.191], [4.778, 8.557, 2.461], [4.427, 2.877, 6.315], [0.118, 0.623, 8.582], [4.837, 1.372, 8.887], [6.919, 4.938, 0.706], [3.489, 5.319, 5.995], [6.721, 7.143, 9.699], [1.716, 1.643, 7.026], [3.77, 0.581, 2.052], [4.38, 3.907, 3.472], [7.89, 0.913, 7.736], [10.646, 3.962, 4.717], [8.209, 0.853, 0.06], [3.284, 10.492, 6.463], [10.142, 9.829, 6.717], [1.527, 8.337, 6.65], [3.466, 6.109, 2.585], [9.83, 2.925, 7.744], [6.036, 5.926, 2.874], [6.843, 2.964, 3.076], [0.522, 4.582, 2.278], [9.201, 2.579, 2.166], [2.28, 2.41, 4.434], [1.507, 1.765, 2.004], [4.946, 4.313, 10.016], [7.053, 0.34, 2.487], [5.691, 5.317, 7.829], [3.045, 3.343, 8.688], [5.821, 7.242, 5.815], [2.922, 6.034, 8.548], [3.542, 7.998, 4.946], [9.646, 1.547, 4.841], [0.701, 4.106, 10.548], [4.184, 8.222, 8.431], [2.455, 1.509, 10.132], [10.405, 8.286, 4.696], [8.143, 9.922, 5.268], [7.145, 2.323, 5.55], [10.15, 6.121, 5.951], [1.633, 6.906, 0.276], [0.019, 7.453, 8.546], [4.541, 1.443, 4.195], [8.186, 5.575, 8.435], [5.955, 1.958, 0.432], [1.132, 4.358, 7.565], [1.96, 9.728, 8.807], [9.207, 8.814, 0.28], [9.73, 10.099, 2.838], [6.103, 4.794, 5.206], [1.203, 10.328, 4.973], [10.552, 6.966, 2.328], [0.504, 10.106, 0.572], [5.578, 9.913, 5.014], [8.702, 9.586, 8.888], [9.315, 6.148, 0.23], [6.276, 9.666, 7.708], [7.156, 3.176, 8.833], [3.279, 8.897, 0.107], [1.519, 6.482, 4.331], [8.723, 5.221, 3.448], [4.54, 6.754, 0.411], [10.439, 1.892, 10.544]], "Ta": [[1.332, 10.425, 7.205], [9.883, 10.411, 4.676], [9.807, 0.002, 10.124], [1.734, 8.403, 4.481]], "Ti": [[7.974, 9.778, 7.074], [0.203, 2.833, 1.37], [4.097, 2.578, 10.033], [0.021, 5.646, 3.804], [5.599, 3.042, 4.785], [9.523, 8.466, 2.023], [5.185, 8.167, 9.97], [3.262, 2.311, 2.883], [7.358, 1.834, 1.592], [10.357, 7.778, 6.674], [3.205, 1.66, 5.79], [7.654, 5.981, 2.149], [3.787, 4.787, 7.686], [3.409, 7.73, 1.692], [6.701, 4.915, 9.465], [10.432, 4.339, 6.524], [0.332, 5.742, 0.743], [8.045, 2.686, 7.341]], "Zr": [[4.813, 4.905, 1.423], [4.726, 8.949, 6.47], [5.331, 10.354, 3.165], [8.601, 3.173, 4.178], [2.372, 10.684, 0.687], [1.007, 2.688, 8.891], [4.51, 6.06, 4.501], [2.136, 7.723, 9.15], [8.738, 7.46, 9.386], [6.533, 0.6, 9.436], [7.195, 5.958, 6.585]]}}, "run_times": ["melt and quench on the learned potential PET-MAD-S 1.6 (with VASP's single points, to correct its pressure), 6 runs (98 to 102 atoms): 4,246 to 8,741 s each on 4 vCPUs (AMD EPYC).", "r²SCAN+rVV10 relaxation in VASP, 6 runs (98 to 102 atoms): 536 to 5,317 s each on 16 vCPUs (AMD EPYC, Intel Xeon).", "r²SCAN response to a field in VASP, 4 runs (98 to 101 atoms): 1,567 to 2,897 s each on 16 vCPUs (AMD EPYC).", "r²SCAN+rVV10 force constants in VASP, 4 runs (98 to 101 atoms): 576 to 1,031 s each on 16 vCPUs (AMD EPYC).", "r²SCAN+rVV10 elastic constants in VASP, 6 runs (98 to 102 atoms): 1,124 to 2,695 s each on 16 vCPUs (AMD EPYC).", "HSE06 levels in VASP, 4 runs (98 to 101 atoms): 230 to 385 s each on 16 vCPUs (AMD EPYC, Intel Xeon).", "r²SCAN optical spectrum in VASP, 4 runs (98 to 101 atoms): 812 to 1,403 s each on 16 vCPUs (AMD EPYC)."]}